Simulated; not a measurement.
{"property": "adsorption energy", "adsorbate": "SiMe3(OMe)", "adsorbate_name": "methoxytrimethylsilane", "adsorbate_formula": "C4H12OSi", "surface": "bare W(110)", "series": ["Adsorption of trimethylsilyl compounds, Me3SiX, on bare W(110), changing the group X", "Adsorption of SiMe3(OMe) on the close-packed faces of bare metals, changing the metal", "Adsorption of SiMe3(OMe) on the metals, nitrides and oxides that meet in selective deposition, changing the surface"], "definition": "The energy of the slab with one adsorbate, less those of the relaxed clean slab and the free adsorbate, so that a negative one means binding. It has no zero-point, thermal or spin–orbit term.", "method": "Plane-wave PAW DFT, with a dipole correction and Gaussian smearing of 0.2 eV, extrapolated to none. r²SCAN+rVV10 relaxed the slabs at a cutoff of 570 eV with a Γ-centred 3×3 mesh. rev-vdW-DF2 and vdW-DF2 each relaxed the lowest structure and its references again, with no search of its own (so a looser form may be lower in it) and with the slab scaled to its own lattice, at 510 eV (570 for vdW-DF2). The free adsorbate is in a box, at Γ with 0.01 eV of smearing, relaxed from a conformer that the learned potential OrbMol chose. The DFT code's cutoffs are the middle of a smooth edge, and its single points have its search for lower electronic states. The slab's runs have no spin.", "slab": "The slab was cut from the bulk crystal, with 4 atomic layers. The lowest 2 are held at the bulk's places. Its cell has 64 W, and one adsorbate on one side, which is 0.88 per nm².", "search": "The learned potential PET-MAD with D3 and another learned potential proposed poses from 240 starts and 48 further moves. DFT took a few steps in 10 trials, and went on to relax 5. The search was for the whole molecule, and didn't look for its reactions, whose products may lie much lower. Starts were put in contact, so a barrier may lie between the gas and a structure here.", "known_errors": "Against 16 measured energies of NH₃ and small organic molecules on Cu, Ag, Au and Pt, r²SCAN+rVV10 failed our check. It missed them by 0.22 eV on average (31% of their mean), always binding too strongly, and changes between like cases by 0.22 eV (42%). The other methods' errors in the energies were 11% in rev-vdW-DF2, 34% in vdW-DF2 and 55% in RPBE (4 cases). None of those adsorbates had Si. Against the RPA on its own structures, on Cu, Ru, Mo and TiN, r²SCAN+rVV10 bound molecules more strongly by 0.42 eV on average (44%, in 38 cases), and atoms and radicals by 0.45 eV (12%, in 17). rev-vdW-DF2 did so by 21% and 13%. In 70 random cases, two searches that were at least as thorough as this one differed by over 0.05 eV in five (by up to 1.2 eV, or about 50%), and in a sixth only one of them found a minimum with the molecule whole. So a lower structure is missed in a few per cent or more. In 25 cases, 1.3 to 2 times the area moved the energy by 0.02 eV on average (1%), and 0.19 at most. On ten metallic faces two more held layers moved CO's and O's energies by 0.06 eV on average (2%), and by 0.13 at most.", "adsorption_energy_eV": {"r²SCAN+rVV10": -1.06, "rev-vdW-DF2": -0.84, "vdW-DF2": -0.5}, "agreement": "The 3 functionals agree on the sign. They span 0.56 eV, or 53% of r²SCAN+rVV10's value.", "log10_of_the_desorption_rate_per_s": {"about": "Only an estimate, which takes the binding energy for the barrier. Its prefactor of 1e16 per second is assumed, and could be off by two or three powers of ten. Each 0.1 eV of error in the energy is about another, and r²SCAN+rVV10 mostly binds too strongly, so the true rate is probably higher, and may lie outside the range. A reaction may come first.", "150 °C": {"r²SCAN+rVV10": 3, "range_over_the_functionals": [3, 10]}, "300 °C": {"r²SCAN+rVV10": 7, "range_over_the_functionals": [7, 12]}}, "in_r²SCAN+rVV10": {"geometry": {"about": "A bond here is a distance within 0.4 Å of the sum of two covalent radii, or 0.3 Å with H.", "binding": "Its O is bonded to 1 W of the surface.", "bonds_to_the_surface": {"adsorbate O (which had bonds to 1 C and 1 Si) to surface W": {"ang": [2.3], "bond_index_ICOBI": [0.27]}}, "height_of_its_lowest_O_over_the_outermost_W_ang": 2.4, "its_most_changed_bonds_free_and_adsorbed_ang": {"Si–O": [[1.653, 1.719]], "C–O": [[1.413, 1.44]], "C–H": [[1.092, 1.108], [1.09, 1.106], [1.096, 1.091], [1.092, 1.096]]}, "angles_free_and_adsorbed_deg": {"at its bonded O": [[122.8], [115.1]]}, "largest_move_in_the_slab_but_for_H_ang": {"W": 0.12}, "shortest_distance_to_its_periodic_images_ang": 5.62}, "parts_of_the_energy_eV": {"straining_the_slab": 0.12, "straining_the_adsorbate": 0.21, "between_its_periodic_images_without_the_slab": 0.0, "joining_the_two_in_those_shapes": -1.39}, "rVV10's_term_within_the_whole_eV": -0.58, "bader_charges_e": {"net_on_the_adsorbate's_atoms": -0.08, "at_its_closest_bonds_before_and_after": {"adsorbate O (which had bonds to 1 C and 1 Si)": [-1.42, -1.4], "surface W": [-0.06, 0.2]}}, "dipole_of_the_free_adsorbate_debye": 0.98, "work_function_clean_and_covered_eV": [4.99, 3.63], "d_band_centre_of_the_clean_site_from_the_fermi_level_eV": {"W": 0.0}, "other_relaxed_structures": [{"binding": "Its O is bonded to 1 W of the surface.", "closest_bonds": ["adsorbate O (which had bonds to 1 C and 1 Si) to surface W, 2.30 Å"], "energy_from_the_same_zero_eV": -1.03}, {"binding": "Its H is near enough to the surface's W for a long or partial bond.", "closest_bonds": ["adsorbate H (which had bonds to 1 C) to surface W, 2.28 Å"], "energy_from_the_same_zero_eV": -0.61}], "structure": {"about": "In Å, from the slab's nearest atom, with z along the outward normal.", "cell_ang": [[10.951, 0.0, 0.0], [-3.65, 10.325, 0.0], [0.0, 0.0, 28.0]], "adsorbate": ["Si -0.15 -0.99 3.49", "C 0.91 -2.41 2.96", "H 1.02 -3.12 3.79", "H 1.91 -2.09 2.67", "H 0.45 -3.02 2.15", "C 0.63 -0.27 5.03", "H -0.01 0.42 5.58", "H 0.88 -1.09 5.71", "H 1.56 0.25 4.79", "C -1.92 -1.47 3.78", "H -2.00 -2.15 4.63", "H -2.35 -1.97 2.91", "H -2.54 -0.59 3.99", "C -0.35 1.57 2.76", "O -0.12 0.23 2.28", "H -0.71 1.56 3.79", "H -1.16 2.03 2.16", "H 0.57 2.15 2.68"], "nearest_atoms_of_the_slab": ["W 0.00 0.00 0.00", "W 0.90 -2.60 -0.11", "W -0.92 2.60 -0.13", "W 1.84 2.60 -0.14", "W -1.85 -2.60 -0.14", "W 3.65 -2.58 -0.13", "W -0.92 -5.18 -0.12", "W -3.66 2.57 -0.12", "W 1.82 -5.17 -0.13", "W -2.76 -0.02 -0.14", "W 2.75 0.02 -0.13", "W -4.58 -2.59 -0.11"]}}, "as_the_other_functionals_relaxed_it": {"rev-vdW-DF2": {"lattice_longer_by_percent": 0.3, "bond_from_its_O_to_W_ang": 2.32}, "vdW-DF2": {"lattice_longer_by_percent": 2.7, "binding": "Its O is near enough to the surface's W for a long or partial bond.", "distance_from_its_O_to_W_ang": 2.68}}, "orbital_levels_from_the_vacuum_eV": {"about": "An empty level within 1.2 eV of the vacuum is left out.", "r²SCAN+rVV10": {"free_adsorbate": {"highest_filled": -6.44}}}, "runs_below": "They are those on the slab with its adsorbate, and any that ran out of memory. The references' had like inputs, and are left out with their warnings. The first steps were stopped after six on purpose, which the DFT code can call a failure.", "run_times": ["relaxations with a learned potential, and not DFT (82 atoms): 31 s on one shared H100.", "search for poses with the learned potential PET-MAD-S 1.6.0 and D3 (82 atoms): 846 s on 16 vCPUs (AMD EPYC).", "r²SCAN+rVV10 first steps from several poses in the DFT code, 3 runs (82 atoms): 2,570 to 2,826 s each on 8 vCPUs (AMD EPYC, Intel Xeon).", "r²SCAN+rVV10 relaxation, 5 runs (82 atoms): 227 to 2,394 s each on 8 vCPUs (AMD EPYC).", "run in the DFT code that needed more memory, 2 runs: 329 to 756 s each on 8 vCPUs (AMD EPYC).", "r²SCAN+rVV10 single point (82 atoms): 549 s on 16 vCPUs (AMD EPYC).", "r²SCAN+rVV10 single point, 3 runs (82 atoms): 418 to 597 s each on 8 vCPUs (AMD EPYC).", "rev-vdW-DF2 relaxation (82 atoms): 436 s on 8 vCPUs (AMD EPYC).", "rev-vdW-DF2 single point (82 atoms): 122 s on 8 vCPUs (AMD EPYC).", "vdW-DF2 relaxation (82 atoms): 1,735 s on 8 vCPUs (AMD EPYC).", "vdW-DF2 single point (82 atoms): 87 s on 16 vCPUs (AMD EPYC)."]}